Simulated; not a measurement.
{"formula": "MgNiRh4Ga2", "space_group": "P4/mmm", "property": "relaxed structure and formation energy", "method": {"name": "r²SCAN", "program": "dft", "known_error": "On magnetic metals in our tests, it missed measured formation enthalpies by 0.08 eV per atom and volumes by 2% on average. Its competing phases and elements may have used any of our builds. Put on one zero, their energies agreed within 0.13 meV per atom in nine of ten, but about one magnetic run in fifty ended in another state."}, "notes": ["A learned potential took the relaxation's first steps, and DFT finished it. No distortion of lower symmetry was looked for, except any that an order of spins or orbitals brings, so the crystal may be unstable against one.", "The hull is built from a list of measured and predicted phases of these elements, in the same method. Most of those were relaxed by a learned potential and then loosely by DFT, which in a few left the potential's cell as it was.", "In our tests the cohesive energies of 22 transition metals missed by 0.4 eV per atom on average, and a compound carries its elements' errors in proportion.", "The states at the Fermi level are averaged over about 0.1 eV.", "A label such as Ga1 counts that element's sites, in the structure's order.", "Our list of phases has no other structure of this formula, so none was compared.", "r²SCAN can give a metal moments that are too large, or that the real one lacks, and can choose the wrong order."], "values": {"formation_energy_eV_per_atom": -0.578, "energy_above_hull_meV_per_atom": 6, "cohesive_energy_eV_per_atom": 4.8, "band_gap_eV": 0.0, "states_at_fermi_level_per_eV_per_atom": 0.27, "unenhanced_sommerfeld_coefficient_mJ_per_K2_per_mol_of_atoms": 0.65, "density_g_per_cm3": 9.81, "volume_Å3_per_atom": 13.42, "magnetic_order": "ferromagnetic", "kind_of_order_is_decided_in_this_method": true, "net_moment_μB_per_formula_unit": 2.29, "dimensions_of_bonding": 3, "is_polar": false, "nearest_neighbours_Å": {"Ni–Rh": 2.56, "Rh–Ga": 2.56, "Mg–Rh": 2.62}, "neighbours": {"Mg": "8 Rh at 2.62 Å and 6 Ga (4 at 2.99 and 2 at 3.00 Å)", "Ni": "8 Rh at 2.56 Å and 6 Ga (4 at 2.99 and 2 at 3.00 Å)", "Rh": "2 Ni at 2.56 Å, 4 Ga (2 at 2.56 and 2 at 2.62 Å), 2 Mg at 2.62 Å and 6 Rh (1 at 2.89, 4 at 2.99 and 1 at 3.10 Å)", "Ga1": "8 Rh at 2.56 Å, 4 Ni at 2.99 Å and 2 Mg at 3.00 Å", "Ga2": "8 Rh at 2.62 Å, 4 Mg at 2.99 Å and 2 Ni at 3.00 Å"}, "lowest_mixture_of_other_formulas": [{"formula": "MgRh3Ga2", "space_group": "P-3m1", "share_of_atoms": 0.75, "formation_energy_eV_per_atom": -0.778, "structure_is_by_analogy": true}, {"formula": "Ni4Rh", "space_group": "I4/m", "share_of_atoms": 0.156, "formation_energy_eV_per_atom": -0.002, "structure_is_from": "Alexandria"}, {"formula": "Rh", "share_of_atoms": 0.094}], "energy_above_that_mixture_meV_per_atom": 6}, "structure": {"cell": {"a": 4.233, "c": 5.991}, "sites": [["Mg", "1a", 0, 0, 0], ["Ni", "1d", 0.5, 0.5, 0.5], ["Rh", "4i", 0, 0.5, 0.2589], ["Ga", "1b", 0, 0, 0.5], ["Ga", "1c", 0.5, 0.5, 0]], "relaxed_in": "r²SCAN", "before_relaxation": {"source": "a calculated one from the Open Quantum Materials Database", "space_group": "P4/mmm", "cell": {"a": 4.286, "c": 6.009}, "sites": [["Mg", "1a", 0, 0, 0], ["Ni", "1d", 0.5, 0.5, 0.5], ["Rh", "4i", 0, 0.5, 0.2597], ["Ga", "1b", 0, 0, 0.5], ["Ga", "1c", 0.5, 0.5, 0]]}}, "notes_on_the_results": {"notes": ["The formation energy is relative to hcp Mg, ferromagnetic fcc Ni, fcc Rh and α-Ga.", "Its electrons could fill whole bands, but these overlap the next by at least 1.85 eV."]}, "run_times": {"relaxation_and_ground_state": ["The learned potential PET-OMat, first guess at the structure, which DFT may not use (8 atoms): 9 s on 4 vCPUs (AMD EPYC).", "r²SCAN single point, 11 runs: from 9 s (8 atoms, 392 k-points, light settings) to 30 s (8 atoms, 810 k-points, spin-polarised) on 4 vCPUs (AMD EPYC), summing to 3.2 min.", "r²SCAN single point, 6 runs (spin-polarised): from 13 s (8 atoms, 1,152 k-points) to 34 s (32 atoms, 288 k-points) on 16 vCPUs (AMD EPYC), summing to 1.9 min.", "r²SCAN relaxation, 2 runs (spin-polarised): 12 s (8 atoms, 360 k-points, 5 steps) and 60 s (32 atoms, 288 k-points, 4 steps) on 16 vCPUs (AMD EPYC).", "r²SCAN single point (16 atoms, 432 k-points, spin-polarised): 79 s on 16 vCPUs (AMD EPYC).", "r²SCAN single point (32 atoms, 288 k-points, spin-polarised): 4.5 min on 32 vCPUs (AMD EPYC).", "r²SCAN relaxation (32 atoms, 288 k-points, spin-polarised, 4 steps): 13 min on 32 vCPUs (AMD EPYC).", "r²SCAN single point with band energies (8 atoms, 1,152 k-points, bands at 207 k-points, spin-polarised): 16 s on 16 vCPUs (AMD EPYC).", "Together these used 11 vCPU-hours."]}}